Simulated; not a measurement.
{"formula": "SiSe2", "space_group": "I-42d", "property": "spin–orbit splittings at the band edges", "method": {"name": "r²SCAN with spin–orbit coupling", "program": "dft", "known_error": "In our tests on 11 semiconductors with no atom heavier than tellurium, r²SCAN's split-off energies were typically 5% under the measured ones (in Carrier and Wei, arXiv:cond-mat/0403409), while its gaps are usually too narrow, and its spin splittings have had only one test against measurement (Sakano et al., arXiv:1205.3005)."}, "notes": ["The bands, and so the gap, were made self-consistent with spin–orbit coupling, with no atom moved.", "Coordinates of k are in the reciprocal axes of the conventional cell.", "The remaining notes are on the crystal's structure and ground state.", "The gap in r²SCAN+rVV10 is typically 20 to 30% too narrow, by our tests."], "values": {"r²SCAN_gap_without_the_coupling_eV": 2.77, "r²SCAN_gap_with_the_coupling_eV": 2.72, "valence_top_at": "near k = (0.03, 0, 0)", "conduction_bottom_at": "near k = (0.15, 0, 1)", "valence_spin_splitting_meV": 24, "valence_spin_splitting_coefficient_α_eV_Å": 0.33, "conduction_spin_splitting_meV": 6}, "measured": ["Measured on SiSe2 (phase not stated): band gap 2.4 eV."], "structure": {"cell": {"a": 5.784, "c": 9.17}, "sites": [["Si", "4a", 0, 0, 0], ["Se", "8d", 0.2334, 0.25, 0.125]], "relaxed_in": "r²SCAN+rVV10", "starting_structure": "a calculated one from the Alexandria database"}, "ground_state": {"method": "r²SCAN+rVV10", "program": "dft", "energy_above_hull_meV_per_atom": 0, "magnetic_order": "none"}, "notes_on_the_results": {"notes": ["Without the coupling, neither edge is a threefold level that lies clear of the other bands, so no split-off energy is given.", "Spins at the valence edge: the band's two branches lie 24 meV apart. The edge lies 0.036 Å⁻¹ from Γ, where time reversal makes them meet, and 5.3 meV higher than the band there. Near Γ they part by 2αk, with a linear coefficient α of 0.33 eV Å across [0 0 1] and next to nothing along it. The spins turn the opposite way to k as k goes round the point, in Dresselhaus's pattern. Their component along any one axis makes up at most 50% of their squared length, with each direction of k weighted by its splitting squared. Rashba's pattern makes up 0% of the spins' squared length, with the same weights.", "Spins at the conduction edge: the band's two branches lie 5.6 meV apart. The edge lies 0.168 Å⁻¹ from the zone-boundary point k = (0, 0, 1), where time reversal makes them meet, and 69 meV lower than the band there. That is more than the splitting, so the edge has been moved by something else, and no linear coefficient describes it."]}, "run_times": {"this_property": ["r²SCAN single point, 2 runs (6 atoms): 6 s (75 k-points) and 8 s (245 k-points) on 4 vCPUs (AMD EPYC).", "r²SCAN single point with band energies, 3 runs (6 atoms, 75 k-points): from 7 s (bands at 17 k-points) to 12 s (bands at 60 k-points) on 4 vCPUs (AMD EPYC), summing to 27 s.", "r²SCAN+SOC single point with band energies (6 atoms, 75 k-points, with a search for the band edges over many further k-points): 21 s on 16 vCPUs (AMD EPYC).", "Together these used 8.3 vCPU-minutes."]}}